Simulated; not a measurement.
{"subject": "Segregation of Si to the coincidence interface of Rh(111) with N-terminated WC-type TaN(0001)", "series": ["Guests at the coincidence interface of Rh(111) with N-terminated WC-type TaN(0001), in which the guest changes", "Si at the interfaces of Rh (fcc), in which the other material or the faces that meet changes"], "method": "Plane-wave PAW r²SCAN, at a cutoff of 510 eV, with no spin–orbit coupling, zero-point energy or entropy. The periodic cell has 187 sites and one guest for every 1.00 nm² of the interface, 10.7 Å from its images. Its size is fixed, and its second interface, whose atoms are held, is 12.8 Å away across the Rh. The learned potential PET-MAD proposed forms at the interface from 72 starts. r²SCAN relaxed 8 of those forms, mostly the likeliest to be lowest. The perfect crystal, in a cell of 108 sites, was searched likewise. The starts had the guest both on sites and in holes, and an atom that it replaces goes to the perfect crystal. A guest beside a vacancy wasn't tried, and a large one may lie lower there. Nor was it tried on the sites of the TaN or inside that, where it may lie lower. Relaxations ran to 0.015 eV/Å, looser than the program's default, on 4 k-points with a Gaussian smearing of 0.25 eV. Each energy is a single point on 25 k-points, at a smearing of 0.15 eV, with a search for lower electronic states, extrapolated to no smearing. In those the program solves a few k-points and interpolates to the rest, which isn't its default, and the search's trials take a coarser mesh. The other cells' meshes are about as dense. The other methods are such single points on r²SCAN's lowest structures, scaled to their own volume of Rh: PBEsol (480 eV, lengths × 0.9943) and RPBE (480 eV, lengths × 1.0142). Neighbours are an element's atoms up to 1.25 times as far as its nearest. A segregation energy is a form's energy less that of the guest's lowest form in the perfect crystal, so a negative one means that the interface binds it. Whether the guest would dissolve or precipitate isn't tested.", "known_errors": "In our tests on 6 cases at interfaces, twice the area moved the lowest segregation energy by 0.04 eV on average (8% of the mean size, and at most 0.11 eV), and the change in the work of separation by 0.07 eV on average (8% of the mean size, and at most 0.18 eV). Harder searches on other potentials found a form over 0.05 eV lower, in the bulk or at the interface, in none of 20 random cases, and on the faces in 4 of 20. None of those tests had a compound wire or SiO2. ", "lab_check": "Too few measurements could be compared to pass or fail our segregation energies at interfaces. Against the only one, a loosely measured enthalpy at Al's interface with Al₂O₃, r²SCAN bound the guest too weakly, by 57% of the measured size.", "clean_interface": {"method": "r²SCAN", "surface_cells_of_wire_and_partner": [16, 13], "angle_between_their_shortest_lattice_vectors_deg": 13.9, "wire_strain_percent": 0, "partner_principal_strains_percent": [1.5, 1.5], "wire_thickness_A": 12.8, "partner_thickness_A": 10.0, "wire_atoms_in_a_full_layer": 16, "wire_atoms_added_at_the_interface": 0, "wires_outer_layers": [{"atoms": 16, "spacing_from_the_partners_first_layer_A": 1.81}], "pairs_across_the_interface": {"Rh-N": {"shortest_A": 1.97, "within_2.56_A": {"pairs_per_nm2": 19.0, "mean_A": 2.11}}, "Rh-Ta": {"shortest_A": 2.96, "within_3.74_A": {"pairs_per_nm2": 33.0, "mean_A": 3.38}}}, "work_of_separation_J_m2": 2.57, "work_of_parting_one_layer_within_the_wire_J_m2": 4.37, "found_by": "learned potentials' searches over translations and the number of the wire's atoms, with the lowest forms relaxed in r²SCAN. The orientation and termination were chosen, and the interface was kept sharp."}, "in_the_perfect_crystal": [{"form": "in place of Rh", "r²SCAN": {"site_without_the_guest": {"neighbours": "12 Rh at a mean 2.69 Å", "Voronoi_volume_A3": 13.7}, "guest_to_neighbours_A": {"Rh": [2.66, 2.66, 2.66, 2.66, 2.66, 2.66, 2.66, 2.66, 2.66, 2.66, 2.66, 2.66]}, "guest_Voronoi_volume_A3": 13.3, "largest_move_of_the_host_A": 0.03, "guest_Bader_charge_e": 0.66}}], "at_the_interface": [{"form": "in place of Rh, 1.0 Å from the plane (the tightest site)", "such_places_per_nm2": 1.0, "r²SCAN": {"site_without_the_guest": {"neighbours": "1 N at a mean 1.97 Å and 9 Rh at a mean 2.67 Å", "Voronoi_volume_A3": 12.7}, "guest_to_neighbours_A": {"N": [1.8]}, "guest_Voronoi_volume_A3": 12.2, "largest_move_of_the_host_A": 0.08, "guest_Bader_charge_e": 1.24, "segregation_energy_eV": -0.28}}, {"form": "in place of Rh, 3.1 Å from the plane", "such_places_per_nm2": 1.0, "r²SCAN": {"site_without_the_guest": {"neighbours": "12 Rh at a mean 2.69 Å", "Voronoi_volume_A3": 13.7}, "guest_to_neighbours_A": {"Rh": [2.58, 2.58, 2.58, 2.62, 2.63, 2.63, 2.69, 2.69, 2.69, 2.75, 2.75, 2.75]}, "guest_Voronoi_volume_A3": 13.3, "largest_move_of_the_host_A": 0.04, "guest_Bader_charge_e": 0.72, "segregation_energy_eV": -0.28}}, {"form": "in place of Rh, 0.9 Å from the plane", "such_places_per_nm2": 3.0, "r²SCAN": {"site_without_the_guest": {"neighbours": "1 N at a mean 1.98 Å and 9 Rh at a mean 2.68 Å", "Voronoi_volume_A3": 12.9}, "guest_to_neighbours_A": {"N": [1.82], "Rh": [2.5, 2.55, 2.55, 2.58, 2.63, 2.74, 2.75, 2.77, 2.87]}, "guest_Voronoi_volume_A3": 12.1, "largest_move_of_the_host_A": 0.13, "guest_Bader_charge_e": 1.29, "segregation_energy_eV": -0.23}}, {"form": "in place of Rh, 0.9 Å from the plane", "such_places_per_nm2": 3.0, "r²SCAN": {"site_without_the_guest": {"neighbours": "1 N at a mean 1.98 Å and 9 Rh at a mean 2.68 Å", "Voronoi_volume_A3": 12.9}, "guest_to_neighbours_A": {"N": [1.82], "Rh": [2.51, 2.59, 2.6, 2.61, 2.63, 2.65, 2.7, 2.8, 2.84]}, "guest_Voronoi_volume_A3": 12.2, "largest_move_of_the_host_A": 0.16, "guest_Bader_charge_e": 1.26, "segregation_energy_eV": -0.2}}, {"form": "in place of Rh, 3.1 Å from the plane (the roomiest site)", "such_places_per_nm2": 3.0, "r²SCAN": {"site_without_the_guest": {"neighbours": "12 Rh at a mean 2.69 Å", "Voronoi_volume_A3": 13.8}, "guest_to_neighbours_A": {"Rh": [2.55, 2.55, 2.63, 2.63, 2.63, 2.66, 2.67, 2.69, 2.71, 2.74, 2.75, 2.76]}, "guest_Voronoi_volume_A3": 13.3, "largest_move_of_the_host_A": 0.12, "guest_Bader_charge_e": 0.71, "segregation_energy_eV": -0.12}}, {"form": "in place of Rh, 1.4 Å from the plane", "such_places_per_nm2": 3.0, "r²SCAN": {"site_without_the_guest": {"neighbours": "2 N at a mean 2.23 Å, 9 Rh at a mean 2.71 Å and 2 Ta at a mean 3.34 Å", "Voronoi_volume_A3": 12.9}, "guest_off_that_site_A": 0.6, "guest_to_neighbours_A": {"Rh": [2.34, 2.36, 2.36, 2.38, 2.42, 2.7, 2.76, 2.77, 2.89], "N": [2.73, 2.85]}, "guest_Voronoi_volume_A3": 12.7, "largest_move_of_the_host_A": 0.42, "guest_Bader_charge_e": 1.21, "segregation_energy_eV": -0.1}}], "lowest_form": {"segregation_energy_eV": {"r²SCAN": -0.28, "PBEsol": -0.39, "RPBE": -0.3}, "agreement": "The methods agree on the sign. In r²SCAN, PBEsol and RPBE the interface binds the guest. They span 0.11 eV, or 28% of the largest."}, "cohesion": {"method": "The cell is parted between its two materials by 13 Å of vacuum, with a dipole correction, and relaxed. The change in the work of separation is the guest's energy on the faces less that in its lowest form at the interface (Rice and Wang's measure), so a positive one strengthens it and a negative one embrittles it. This is ideal brittle parting, with no plasticity, and it matters only as far as the guest gathers there. r²SCAN relaxed 3 of the potential's forms on the faces. The two materials stay joined at the cell's second interface.", "lab_check": "This sort missed its lab check, of the sign of a guest's effect on adhesion. With the guest in the lowest form that counted on either face, r²SCAN (in some cases r²SCAN+rVV10) had the right sign in 12 of 13 cases where it lowers a measured adhesion, and in 6 of 11 where it raises one (3 of 11 before we found values on oxides' faces unsound, and stopped counting them). With the guest kept on the wire's face those were 9 of 13 and 9 of 11. Most of the measurements are loose, and a bare face can be far more reactive than a real one.", "doubts": ["Some of these results are doubtful; see the notes after them."], "with_the_guest_on_the_face_of_the_wire": {"form": "in place of Rh, 0.1 Å beneath the outermost plane of the face of Rh", "r²SCAN": {"site_without_the_guest": {"neighbours": "9 Rh at a mean 2.68 Å"}, "guest_to_neighbours_A": {"Rh": [2.52, 2.52, 2.52, 2.67, 2.67, 2.67, 2.67, 2.67, 2.67]}, "largest_move_of_the_host_A": 0.03, "guest_Bader_charge_e": 0.52, "change_in_work_function_eV": -0.03, "segregation_energy_eV": -0.61}, "change_in_work_of_separation_eV_per_guest": {"r²SCAN": -0.32, "PBEsol": -0.25, "RPBE": -0.24}, "at_this_coverage": {"r²SCAN": {"J_m2": -0.05, "percent_of_the_clean_work": -2.0}}, "agreement": "The methods agree on the sign. In r²SCAN, PBEsol and RPBE it lowers the work of separation of the interface. They span 0.08 eV, or 25% of the largest."}, "with_the_guest_on_the_face_of_the_other_material": {"form": "added, 1.1 Å beyond the outermost plane of the face of TaN", "r²SCAN": {"guest_to_neighbours_A": {"N": [1.8, 1.8, 1.8]}, "largest_move_of_the_host_A": 0.23, "guest_Bader_charge_e": 2.19, "change_in_work_function_eV": -0.42, "segregation_energy_eV": -0.14}, "change_in_work_of_separation_eV_per_guest": {"r²SCAN": 0.14, "PBEsol": 0.21, "RPBE": 0.41}, "at_this_coverage": {"r²SCAN": {"J_m2": 0.02, "percent_of_the_clean_work": 0.9}}, "agreement": "The methods agree on the sign. In r²SCAN, PBEsol and RPBE it raises the work of this parting, which isn't the easiest. They span 0.27 eV, or 66% of the largest."}, "notes_on_the_results": {"doubts": ["In r²SCAN, on the faces, the cell without the guest is magnetic, which may be an artefact.", "So its faces are metastable, and the value of a guest that disturbs them is unsure by up to about 0.6 eV."]}}, "structure": {"about": "The lowest form at the interface, relaxed in r²SCAN, in Å, from the guest outwards. The interface is normal to z.", "cell": [[10.749, 0.0, 0.0], [-5.375, 9.309, 0.0], [-5.375, 3.103, 22.718]], "atoms": "Si 0.00 0.00 0.00; N 0.00 0.00 1.80; Rh -2.60 -0.09 -0.05; Rh 1.21 2.30 -0.05; Rh 1.38 -2.20 -0.05; Rh 2.69 0.07 -0.06; Rh 0.00 -1.53 -2.22; Rh 1.33 0.77 -2.22; Rh -1.29 -2.36 -0.06; Rh -1.40 2.30 -0.06; Rh -1.33 0.77 -2.22; N -2.02 2.12 1.83; N 2.85 0.68 1.83; N -0.83 -2.81 1.83; Ta 1.26 1.19 2.99; Ta -1.66 0.49 2.99; Ta 0.40 -1.68 2.99; N 0.86 2.81 1.84; N -2.86 -0.66 1.84; N 2.00 -2.15 1.84; Rh 2.70 -1.51 -2.23; Rh -2.66 -1.58 -2.23; Rh -0.04 3.10 -2.23; N 0.00 0.00 4.46; Ta -0.81 3.35 2.96; Ta 3.31 -0.98 2.96; Ta -2.50 -2.38 2.96; Rh 1.33 -3.85 -2.18; Rh 2.67 3.08 -2.18; Rh -4.00 0.78 -2.18; Rh 4.00 2.35 0.02; Rh 0.03 -4.64 0.02; Rh -4.04 2.29 0.02; Rh 4.09 -2.21 -0.05; Rh 4.06 0.79 -2.19; Rh -1.34 -3.91 -2.19; Rh -2.72 3.12 -2.19; Rh 1.34 -0.78 -4.42; Rh -1.35 -0.77 -4.42; Rh 0.01 1.55 -4.42; Rh 2.66 -4.54 0.09; Rh 2.60 4.58 0.08; Rh -5.27 -0.03 0.08; N -2.07 2.16 4.46; N 2.91 0.71 4.46; N -0.83 -2.88 4.46; N 0.85 2.87 4.46; N -2.91 -0.71 4.46; N 2.07 -2.17 4.46; Rh 2.70 1.55 -4.40; Rh -0.01 -3.11 -4.40; Rh -2.69 1.56 -4.40; N 4.91 -1.41 1.75; Ta -3.72 2.63 2.94; Ta 2.08 4.07 2.96; Ta -4.56 -0.24 2.96; Ta 2.48 -3.83 2.96; N -4.97 1.42 1.72; Rh 4.00 -3.85 -2.21; Rh 2.68 -3.11 -4.39; Rh 1.35 3.88 -4.39; Rh -4.03 -0.77 -4.39; Rh 4.03 -0.78 -4.40; Rh -1.34 3.88 -4.40; Rh -2.69 -3.10 -4.40; Rh 5.41 -1.53 -2.21; Ta 1.25 1.19 5.86; Ta -1.66 0.48 5.86; Ta 0.41 -1.68 5.86; N -4.12 4.30 1.72; N 4.13 -4.35 1.75; Rh -5.38 3.10 -2.19; Rh 0.00 0.00 -6.61; Ta -0.82 3.34 5.85; Ta 3.31 -0.97 5.85; Ta -2.49 -2.39 5.85; N -1.23 5.01 4.44; N 4.96 -1.44 4.44; N -3.73 -3.57 4.44; N -4.97 1.43 4.43; Ta 5.38 -3.11 2.92; Rh 5.24 -4.66 -0.05; Rh -5.37 1.56 -4.37; Rh -4.04 3.88 -4.37; Rh 1.35 2.32 -6.60; Rh 1.34 -2.33 -6.60; Rh -2.68 0.00 -6.60; Rh 2.69 0.00 -6.61; Rh -1.35 2.32 -6.61; Rh -1.34 -2.33 -6.61; Rh 6.79 -2.44 -0.06; N 0.00 0.00 7.24; Ta -3.72 2.62 5.86; Ta 2.07 4.06 5.86; Ta -4.55 -0.24 5.86; N -4.13 4.29 4.43; Ta 2.48 -3.83 5.86; Ta -6.61 1.90 2.94; Rh 5.37 -3.10 -4.40; N 0.85 2.87 7.25; N -2.91 -0.71 7.25; N 2.07 -2.17 7.25; N -2.07 2.16 7.26; N 2.91 0.71 7.26; N -0.83 -2.87 7.26; Rh 4.02 -2.33 -6.58; Ta -5.79 4.77 2.94; Rh 4.03 2.33 -6.59; Rh -4.03 2.32 -6.59; Rh 0.00 -4.66 -6.59; Rh 6.71 -3.92 -2.21; N -7.04 3.59 1.72; N 7.08 -3.55 1.75; Rh 5.38 0.01 -6.59; Rh 2.68 -4.66 -6.59; Ta 5.38 -3.11 5.85; Rh -6.72 3.87 -4.37; Ta -1.66 0.49 8.74; Ta 1.26 1.19 8.74; Ta 0.40 -1.69 8.74; N -1.23 5.01 7.27; N -3.72 -3.57 7.27; N 4.96 -1.44 7.27; N -4.97 1.43 7.28; Rh -1.35 0.79 -8.81; Rh 1.36 0.77 -8.81; Rh -0.01 -1.56 -8.81; Ta -6.61 1.91 5.86; N -7.02 3.58 4.43; Rh 0.03 3.10 -8.78; Rh 2.67 -1.58 -8.78; Rh -2.70 -1.52 -8.78; Ta -0.81 3.35 8.74; Ta -2.50 -2.38 8.74; Ta 3.31 -0.98 8.74; N -4.13 4.29 7.28; Ta -5.79 4.77 5.86; Rh -2.67 3.09 -8.78; Rh 4.01 0.76 -8.78; Rh -1.34 -3.86 -8.78; Rh 6.72 -2.32 -6.58; Rh 5.38 -4.66 -6.58; Rh 2.71 3.11 -8.79; Rh -4.05 0.78 -8.79; Rh 1.35 -3.91 -8.79; N 0.00 0.00 9.84; Ta -4.56 -0.24 8.75; Ta -3.72 2.63 8.77; N 0.86 2.83 9.87; N -2.88 -0.67 9.87; N 2.02 -2.16 9.87; N -2.01 2.16 9.88; N 2.88 0.66 9.88; N -0.86 -2.83 9.88; Rh 5.36 -1.56 -8.76; Rh 4.04 -3.89 -8.76; Ta -2.89 5.47 8.75; N -7.02 3.58 7.28; Rh -5.37 3.10 -8.77; Ta 5.38 -3.11 8.78; Rh 0.07 1.54 -11.01; Rh -1.37 -0.71 -11.01; Rh 1.30 -0.84 -11.01; Ta -6.61 1.90 8.77; N -1.23 4.96 9.97; N -4.95 1.40 9.98; Rh 8.07 -4.66 -6.59; Rh -2.70 1.52 -11.08; Rh 2.67 1.58 -11.08; Rh 0.03 -3.10 -11.08; Ta -5.79 4.76 8.77; N -4.12 4.31 9.98; N -5.83 -1.42 9.97; Rh 3.94 -0.83 -10.95; Rh 6.73 -3.86 -8.76; Rh 2.70 -3.21 -10.95; Rh 5.25 1.55 -10.96; Rh 1.40 -5.54 -10.96; Rh 5.38 -3.11 -10.91; N -7.05 3.58 9.98; Rh 6.62 -0.73 -10.95; Rh 4.12 -5.49 -10.95; Ta -8.67 4.07 8.75; Rh 8.07 -3.00 -10.95; Rh 6.81 -5.37 -10.95; N -9.06 5.76 9.97; Rh 9.47 -5.33 -10.96"}, "run_times": ["relaxations with the learned potential PET-MAD, which propose the guest's sites, 3 runs (108 to 187 atoms): 167 to 311 s each on 16 vCPUs (AMD EPYC, Intel Xeon).", "r²SCAN relaxation, 3 runs (108 to 109 atoms): 135 to 287 s each on 8 vCPUs (AMD EPYC, Intel Xeon).", "r²SCAN single point, with a search for lower electronic states, in the DFT code, 3 runs (108 to 187 atoms): 35 to 323 s each on one H200.", "r²SCAN single point, with a search for lower electronic states, in the DFT code, 5 runs (108 to 187 atoms): 524 to 4,027 s each on 16 vCPUs (AMD EPYC, Intel Xeon).", "PBEsol stresses of the perfect crystal, for its lattice, in the DFT code (1 atoms): 6 s on 16 vCPUs (AMD EPYC).", "PBEsol single point, with a search for lower electronic states, in the DFT code (108 atoms): 187 s on 16 vCPUs (AMD EPYC).", "PBEsol single point, with a search for lower electronic states, in the DFT code, 3 runs (108 to 188 atoms): 25 to 61 s each on one H100.", "RPBE stresses of the perfect crystal, for its lattice, in the DFT code (1 atoms): 5 s on 16 vCPUs (AMD EPYC).", "RPBE single point, with a search for lower electronic states, in the DFT code (108 atoms): 287 s on 16 vCPUs (AMD EPYC).", "RPBE single point, with a search for lower electronic states, in the DFT code, 3 runs (108 to 187 atoms): 24 to 98 s each on one H200.", "r²SCAN relaxation, 15 runs (187 to 188 atoms): 412 to 3,026 s each on 16 vCPUs (AMD EPYC, AMD EPYC 9755, Intel Xeon, Intel Xeon 6975P-C, Intel Xeon Platinum 8375C).", "r²SCAN single point, with a search for lower electronic states, in the DFT code, in which at least one calculation stopped for want of memory, 3 runs (187 atoms): 356 to 3,490 s each on 16 vCPUs (AMD EPYC, Intel Xeon).", "r²SCAN single point, with a search for lower electronic states, in the DFT code, 4 runs (187 to 188 atoms): 2,791 to 7,586 s each on 32 vCPUs (AMD EPYC, Intel Xeon).", "PBEsol single point, with a search for lower electronic states, in the DFT code, in which at least one calculation stopped for want of memory: 112 s on 16 vCPUs (Intel Xeon).", "PBEsol single point, with a search for lower electronic states, in the DFT code (187 atoms): 756 s on 32 vCPUs (AMD EPYC).", "PBEsol single point, with a search for lower electronic states, in the DFT code, 2 runs (187 atoms): 56 to 89 s each on one H200.", "RPBE single point, with a search for lower electronic states, in the DFT code, in which at least one calculation stopped for want of memory: 117 s on 16 vCPUs (AMD EPYC).", "RPBE single point, with a search for lower electronic states, in the DFT code (187 atoms): 957 s on 32 vCPUs (Intel Xeon).", "r²SCAN relaxation (187 atoms): 23 s on one H200.", "RPBE single point, with a search for lower electronic states, in the DFT code, 2 runs (187 to 188 atoms): 46 to 75 s each on one H100."]}